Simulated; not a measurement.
{"formula": "Mg6SeS5", "space_group": "C2/m", "property": "point defect", "of": {"defect": "Se vacancy"}, "method": {"name": "r²SCAN supercell at one k-point, searched from several starting structures in PBEsol, corrected for its size, and set against HSE06's band edges", "program": "VASP 6.6.1, with our DFT code for the band edges and the permittivity, and pydefect 0.10.1 for the correction", "known_error": "Seven anion vacancies' levels were 0.6 eV from measured ones on average; formation energies were 0.5 eV off for Schottky and Frenkel pairs, nearly all in halides, and a like calculation of neutral oxygen vacancies was 0.8 eV off."}, "notes": ["Charges from +2 to −2 were calculated, in a supercell of 48 atoms whose images lie 9.8 Å apart. There, at one mean-value k-point, away from Γ, VASP relaxed twelve defect structures with PBEsol, and then, with r²SCAN, the best at each charge that the defect held. A relaxation stops, often at its first step in the second functional, once it is predicted to gain under 4 meV more in the first or 8 meV in the second, and that gain is counted. One that runs out of steps may have up to 50 meV left. The size correction (after Kumagai and Oba) uses a static permittivity of 15.3.", "Aligned by the mean electrostatic potential, HSE06's valence-band top lies 0.41 eV below r²SCAN's, and its conduction-band bottom 0.07 eV below r²SCAN's, whose gap is 3.20 eV with the supercell's settings. Unless it is said below, a deep level stays put while those edges move, so its depth changes by that edge's shift.", "The remaining notes are on the crystal's structure and ground state.", "The gap in r²SCAN is typically 20 to 30% too narrow, by our tests."], "caution": "Some of these results are doubtful; see the notes after them.", "values": {"host_band_gap_eV": 3.54, "stable_charges": [2, 1, 0], "transition_levels": [{"charges": "+2/+1", "above_valence_band_eV": 2.22, "below_conduction_band_eV": 1.32}, {"charges": "+1/0", "above_valence_band_eV": 2.6, "below_conduction_band_eV": 0.93}], "formation_energy_with_fermi_level_at_valence_band_top_eV": {"+2": -3.24, "+1": -1.02, "0": 1.58, "-1": 5.59}, "formation_energy_with_fermi_level_in_mid_gap_eV": 0.3, "growth_for_these_energies": {"favours_the_defect": "most", "chemical_potentials_from_elements_at_0_K_eV": {"Se": -2.95}, "in_equilibrium_with": ["the phases into which the crystal would decompose, in its place", "elemental Mg", "solid MgS from the Materials Project"]}, "opposite_growth": {"chemical_potentials_from_elements_at_0_K_eV": {"Se": -0.03}, "in_equilibrium_with": ["the phases into which the crystal would decompose, in its place", "solid MgS from the Materials Project", "solid MgSe₂ from the Materials Project"], "adds_to_formation_energy_eV": 2.91}, "unpaired_electrons": {"+2": 0, "+1": 1, "0": 0}, "capture_of_a_carrier": {"charge_before": 1, "captures": "hole", "zero_phonon_line_eV": 2.22, "relaxation_energy_eV": 0.88, "mean_phonon_energy_meV": 35, "huang_rhys_factor": 25.3, "classical_barrier_to_nonradiative_capture_eV": 0.51, "emission_peak_if_radiative_eV": 1.34, "emission_width_at_300_K_eV": 0.54}}, "structure": {"cell": {"a": 6.43, "b": 11.138, "c": 6.428, "beta": 109.47}, "sites": [["Mg", "4i", 0.2568, 0, 0.7463], ["Mg", "8j", 0.245, 0.3293, 0.7475], ["Se", "2a", 0, 0, 0], ["S", "2d", 0, 0.5, 0.5], ["S", "4g", 0, 0.3336, 0], ["S", "4h", 0, 0.1667, 0.5]], "relaxed_in": "r²SCAN", "starting_structure": "a calculated one from the Alexandria database"}, "ground_state": {"method": "r²SCAN", "program": "our DFT code", "energy_above_hull_meV_per_atom": 9, "magnetic_order": "none"}, "notes_on_the_results": {"notes": ["No negative state was found to be stable in the gap (though the crossing (0/−1) lies only 0.47 eV inside the conduction band).", "At a charge of +2, its 6 nearest Mg (at first 2.68 Å away) move about 0.2 Å outwards. At a charge of +1, with one unpaired electron, its 6 nearest Mg (at first 2.68 Å away) move about 0.05 Å outwards. At a charge of 0, its 6 nearest Mg (at first 2.68 Å away) move about 0.15 Å inwards.", "These energies put the crystal 9 meV per atom above its competing phases of other formulas, which is within the functional's error, so it is taken as level with them, which narrows the chemical potentials' range or fixes them.", "At a charge of +1 the defect can capture a hole from the valence-band top, which frees 2.22 eV. The atoms then move, by 2.3 amu^½ Å in mass-weighted distance, and give 0.88 eV to phonons, so the emission peaks at 1.34 eV. Of that relaxation, 0.32 eV is the correction for the cell's size, mostly for the ions' polarisation beyond it. The motion and its forces are only those within the cell. By the forces that set off that motion, the phonons' mean energy is 35 meV, and so the Huang–Rhys factor is 25. That makes the band 0.41 eV wide at half its height in the cold, and 0.54 eV at 300 K. The two states' parabolas cross 0.51 eV up, which is the classical barrier to capture without light. Any error in HSE06's gap passes into these energies. Stiff modes rule the phonons' mean energy, so the Huang–Rhys factor is a lower bound. In our tests in GaN, this method's emission peaks were 0.15 to 0.9 eV too low.", "With the Fermi level at the valence-band top, the formation energy is 9.93 eV at a charge of −2. By these runs that charge is never stable, and in a larger cell the defect may not keep it.", "With the Fermi level less than 1.62 eV above the valence-band top its energy is below zero, so it would form until it had pushed the Fermi level back.", "HSE06 often makes so wide a gap too narrow, by a few tenths of an eV or, in the widest, by over 2 eV, so levels may lie further from one edge or both than is given, and one just inside the true gap may be missed. The edges' error also passes into the formation energies of charged states, and of those with a shallow or localised carrier."]}, "run_times": {"this_property": ["Our DFT code, r²SCAN single point (12 atoms, 36 k-points): 8 s on 4 vCPUs (AMD EPYC).", "Our DFT code, HSE06 single point with band energies (12 atoms, 3×3×3 k-mesh, bands at 3 k-points): 40 s on 16 vCPUs (AMD EPYC).", "Our DFT code, r²SCAN single point with band energies (12 atoms, 100 k-points, bands at 4 k-points): 9 s on 4 vCPUs (AMD EPYC).", "Our DFT code, r²SCAN DFPT Γ-point phonons, permittivity and Born charges with their ground state (12 atoms, 36 k-points, further k-points of its own for the field's response): 37 s on 16 vCPUs (AMD EPYC).", "pydefect, finite-size charge corrections, 15 runs: 2 s each on 4 vCPUs, summing to 30 s.", "Its runs, timed or not, include those on the perfect crystal, and any on an element, but not those behind its hull of competing phases."]}}